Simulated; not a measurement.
{"formula": "Nb6VGa", "space_group": "Pm-3", "property": "magnetic ground state among collinear orders", "method": {"name": "r²SCAN", "program": "dft", "known_error": "On metals of V to Ni other than oxides and halides in our tests, it told rightly whether a magnet has a net moment or is an antiferromagnet in 82 of 96, made strong magnets' net moments 14% too large on average, and gave moments to 13 of 22 that have no magnetic order. Its competing phases and elements may have used any of our builds. Put on one zero, their energies agreed within 0.13 meV per atom in nine of ten, but about one magnetic run in fifty ended in another state."}, "notes": ["The moments are spins alone, and a site's is that within a sphere whose radius is about 0.4 of its atom's shortest bond.", "Moments that are too large can reverse the polarisation's sign, as they do in iron.", "In our tests r²SCAN made most magnetic metals' net moments too large, a few by over half. A weak moment can be several times too large, and even a large one may not be real."], "caution": "Some of these results are doubtful; see the notes after them.", "structure": {"cell": {"a": 5.165}, "sites": [["Nb", "6f", 0.2449, 0, 0.5], ["V", "1a", 0, 0, 0], ["Ga", "1b", 0.5, 0.5, 0.5]], "relaxed_in": "r²SCAN", "starting_structure": "a calculated one from the Alexandria database"}, "values": {"magnetic_order": "ferromagnetic", "kind_of_order_is_decided_in_this_method": true, "net_moment_μB_per_formula_unit": 1.15, "magnetisation_T": 0.097, "site_moments_μB": {"V": 1.2}, "spin_polarisation_at_fermi_level_percent": -27, "list_of_orders": [{"order": "parallel spins", "energy_meV_per_magnetic_atom": 0}, {"order": "spins opposed in 1/3 of the V–V pairs at 5.16 Å and 2/3 at 7.30 Å", "energy_meV_per_magnetic_atom": 8.7}, {"order": "spins opposed in 1/3 of the V–V pairs at 5.16 Å and half at 7.30 Å", "energy_meV_per_magnetic_atom": 15.8}, {"order": "spins opposed in 2/3 of the V–V pairs at 5.16 Å and 2/3 at 7.30 Å (0.9 μB on V)", "energy_meV_per_magnetic_atom": 31}, {"order": "spins opposed in all of the V–V pairs at 5.16 Å and none at 7.30 Å (0.6 μB on V)", "energy_meV_per_magnetic_atom": 40}]}, "ground_state": {"method": "r²SCAN", "program": "dft", "energy_above_hull_meV_per_atom": 12}, "notes_on_the_results": {"notes": ["By their coarse meshes of k-points, the list's energies can be several meV off.", "The polarisation is averaged over about 0.1 eV, and is negative since it favours the minority spin.", "This is the lowest state found from six collinear starts. The list's distances and energies, per V, are from rougher runs with fewer k-points, on the structure relaxed from parallel spins. With the two compared states relaxed and with the full k-points, the best other state lies 11.3 meV per V higher. The list leaves out the state without moments, which lies at +42."]}}